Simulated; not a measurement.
{"formula": "RhPdGe", "space_group": "Pnma", "property": "relaxed structure and formation energy", "method": {"name": "r²SCAN", "program": "dft", "known_error": "On alloys and other crystals with few anions or none in our tests, it missed measured formation enthalpies by 0.05 eV per atom and volumes by 1.5% on average. Its competing phases and elements may have used any of our builds. Put on one zero, their energies agreed within 0.13 meV per atom in nine of ten, but about one magnetic run in fifty ended in another state."}, "notes": ["A learned potential took the relaxation's first steps, and DFT finished it. No distortion of lower symmetry was looked for, except any that an order of spins or orbitals brings, so the crystal may be unstable against one.", "The hull is built from a list of measured and predicted phases of these elements, in the same method. Most of those were relaxed by a learned potential and then loosely by DFT, which in a few left the potential's cell as it was.", "In our tests the cohesive energies of 22 transition metals missed by 0.4 eV per atom on average, and a compound carries its elements' errors in proportion.", "The states at the Fermi level are averaged over about 0.1 eV.", "The formation energy is relative to fcc Rh, fcc Pd (ferromagnetic in r²SCAN, unlike the real metal; the moments lower that metal by about 10 meV per Pd atom) and diamond Ge.", "Our list of phases has no other structure of this formula, so none was compared."], "values": {"formation_energy_eV_per_atom": -0.512, "energy_above_hull_meV_per_atom": 0, "cohesive_energy_eV_per_atom": 4.99, "band_gap_eV": 0.0, "states_at_fermi_level_per_eV_per_atom": 0.47, "unenhanced_sommerfeld_coefficient_mJ_per_K2_per_mol_of_atoms": 1.1, "density_g_per_cm3": 10.67, "volume_Å3_per_atom": 14.63, "magnetic_order": "none", "dimensions_of_bonding": 3, "is_polar": false, "nearest_neighbours_Å": {"Rh–Ge": 2.41, "Pd–Ge": 2.56}, "neighbours": {"Rh": "4 Ge (1 at 2.41, 1 at 2.44 and 2 at 2.47 Å), 6 Pd at 2.84 to 2.96 Å and 2 Rh at 2.89 Å [distorted cuboctahedron]", "Pd": "5 Ge (1 at 2.56, 2 at 2.66 and 2 at 2.80 Å), 6 Rh at 2.84 to 2.96 Å and 2 Pd at 3.16 Å", "Ge": "4 Rh (1 at 2.41, 1 at 2.44 and 2 at 2.47 Å) and 5 Pd (1 at 2.56, 2 at 2.66 and 2 at 2.80 Å)"}, "shortest_distances_of_other_pairs_Å": {"Ge–Ge": 3.59}, "lowest_mixture_of_other_formulas": [{"formula": "Rh3PdGe2", "space_group": "Pmc2_1", "share_of_atoms": 0.667, "formation_energy_eV_per_atom": -0.482, "structure_is_from": "Alexandria"}, {"formula": "Pd2Ge", "space_group": "P-62m", "share_of_atoms": 0.333, "formation_energy_eV_per_atom": -0.522, "structure_is_from": "the Materials Project"}], "energy_above_that_mixture_meV_per_atom": -17}, "structure": {"cell": {"a": 5.972, "b": 3.961, "c": 7.42}, "sites": [["Rh", "4c", 0.1547, 0.25, 0.0678], ["Pd", "4c", 0.0344, 0.25, 0.6809], ["Ge", "4c", 0.2509, 0.25, 0.3838]], "relaxed_in": "r²SCAN", "before_relaxation": {"source": "a guess, made by putting other elements into another crystal's structure, and relaxing or resizing it with learned potentials", "space_group": "Pnma", "cell": {"a": 5.989, "b": 3.949, "c": 7.395}, "sites": [["Rh", "4c", 0.1543, 0.25, 0.0702], ["Pd", "4c", 0.0336, 0.25, 0.6813], ["Ge", "4c", 0.2516, 0.25, 0.3864]]}}, "notes_on_the_results": {"notes": ["The relaxed crystal is itself among the listed phases, one built by analogy with a form of MgRhGe.", "No lower state came from starting with parallel or opposed spins."]}, "run_times": {"relaxation_and_ground_state": ["The learned potential PET-MAD, first guess at the structure, which DFT may not use (12 atoms): 10 s on 4 vCPUs (AMD EPYC).", "r²SCAN single point, 8 runs (12 atoms): from 11 s (48 k-points, spin-polarised) to 37 s (200 k-points, spin-polarised, light settings) on 4 vCPUs (AMD EPYC), summing to 3.1 min.", "r²SCAN single point, 4 runs: from 8 s (12 atoms, 540 k-points) to 26 s (24 atoms, 96 k-points, spin-polarised, light settings) on 16 vCPUs (AMD EPYC), summing to 69 s.", "r²SCAN relaxation (12 atoms, 224 k-points, 6 steps): 14 s on 16 vCPUs (AMD EPYC).", "r²SCAN single point with band energies (12 atoms, 240 k-points, bands at 212 k-points): 17 s on 16 vCPUs (AMD EPYC).", "Together these used 40 vCPU-minutes."]}}